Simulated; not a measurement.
{"property": "capture of carriers at a defect's level", "host": "monoclinic HfO₂", "formula": "HfO2", "space_group": "P2_1/c", "defect": "Nb on a site of Hf next to a vacancy of Hf", "symbol": "Nb_Hf–v_Hf", "level": "(+1/0)", "series": ["Capture at the levels of Nb_Hf–v_Hf in monoclinic HfO₂", "Capture at the (+1/0) level of Nb_Hf in monoclinic HfO₂, alone and with a neighbouring defect", "Capture at the (+1/0) level of v_Hf in monoclinic HfO₂, alone and with a neighbouring defect"], "method": "Every value is calculated by DFT, and not measured, in our plane-wave PAW DFT code. Each is under its method's name: the screened hybrid HSE06; DD-r²SCAN, which is r²SCAN with a share of 1/ε∞ = 0.22 of unscreened exact exchange; the middle-range hybrid HISS; or plain r²SCAN, whose gap is too narrow. The cell has 144 sites, on r²SCAN's lattice, with one mean-value k-point and smooth cutoffs centred on 510 eV (HSE06 and HISS) and 540 eV (DD-r²SCAN and r²SCAN). Each charge's start came from a search of many sites, shapes and spins in r²SCAN and HSE06, on an earlier build. HSE06 relaxed those starts. To find two states that a downhill path joins, one charge's structure is then given the other charge and relaxed. Each method relaxed both states at those spins, and followed each along the line through the minima, with closed shells kept unpolarised. Lower electronic states were searched for at both minima's structures, and not at the other points. The points take a looser SCF tolerance than the default, which moved a test's energy by under 0.2 meV. Where the carrier leaves its orbital on the defect, the difference of the two curves is extended as a straight line. Levels have Kumagai and Oba's correction (Phys. Rev. B 89, 195205), and count from that method's own band edges. The ions beyond the cell are added, as a second vibration that a point charge displaces, to the relaxation energies, Huang–Rhys factors, light, barriers and cross-sections. Cross-sections follow Alkauskas, Yan and Van de Walle (Phys. Rev. B 90, 075202), on each method's anharmonic curves. All take HSE06's electron–phonon coupling with the bands within 26 meV of the edge, uncorrected for the cell's charge, and a point charge's Sommerfeld factor at HSE06's harmonic mean mass. That analysis is by our own code. There is no spin–orbit coupling, dispersion term, vibrational entropy or narrowing of the gap by vibrations.", "lab_check": {"result": "This kind missed most of the marks that were set before it was compared with measurements. Only its levels passed. The figures are HSE06's, mostly for Si, Ge and GaN, and no gate oxide or silicon nitride was checked.", "levels": "Passed in HSE06 and DD-r²SCAN, and missed in the other two. 55 of 57 were found, and missed by 0.13 eV on average (10% of the gap), and by up to 0.67. DD-r²SCAN's missed by 0.13, HISS's by 0.18 and r²SCAN's by 0.28. Differences within a host missed by 0.14 eV, which is 90% of their mean size, though those over 0.2 eV had the right sign in 93% of pairs. The only three in oxides (Ga₂O₃ and ZnO) were all about 0.4 eV too shallow (34 to 71% of their depth). HSE06's gaps of GaN and AlN are 8% too narrow, and the other hybrids' 5 to 16% too wide. Oxides' gaps may be further off.", "relaxation_energies": "Missed. 20 were too large by 0.17 eV on average (53% of the measured mean), as an offset and not a factor, and the other hybrids' were larger still. In GaN about 0.07 eV of that comes from how the measured ones are defined. Changes within a host were good to 28%, and those over 0.1 eV had the right sign in 96% of pairs. Ten phonon energies were 37% too low, largely as they leave out the ions beyond the cell.", "light": "Missed. All 16 energies were too low, by 0.45 eV on average (17%; DD-r²SCAN's missed by 12% and HISS's by 11%) and by up to 1.3 in ZnO, though changes over 0.2 eV within a host all had the right sign. Ten widths in GaN were within 11% on average, but their order was unreliable.", "cross_sections": "Missed badly. 30 of 44 got a value. The 16 that release under three times their relaxation energy were off by a median factor of 10, and by up to 10⁵. The other 14 were off by a median factor of about 6,000, and by up to 10¹⁰ or more, nearly all too low, as were all 7 at attractive centres.", "barriers": "Missed. The cross-sections' own had a value for only 11, which missed by 0.02 eV on average, or as much as their size. Of the 16 classical barriers on the curves, 8 were under 0.1 eV, and the rest were 0.12 to 2.3 eV. So a high barrier or a small cross-section here doesn't show that the real capture is slow."}, "known_error": "A random sample, of 69 levels of 25 defects, was repeated in HSE06 in a cell about twice as large, at one k-point. In gaps over 2 eV the levels moved by 0.3% of the gap on average, the relaxation energies by 1.5% of their mean and the barriers by 5% of theirs. In narrower gaps those were 1.3%, 7% and 27%, the last mostly in a few cases. Cross-sections typically moved under twofold, but at worst by over 10⁵ (in Ge). By the later, fuller set of those repeats, about one in nine distances between the minima, and one in seven Huang–Rhys factors, moved by 10% or more. Searching 26 crossings in all coordinates changed their barriers by about 20% of their mean, and lowered 5 by over 0.1 eV. In a small cell, VASP's HSE06 repeated 172 sums of the two relaxation energies to 0.3% of their mean in the wider gaps, and to 0.5% in the narrower. In one more it ended in another electronic state, and was 55% higher. A barrier that rests on an extended curve is rough. Searching 61 defects again, with three times the random moves, found a lower state at 7 of their 183 stable charges (4%).", "definitions": "Q is the mass-weighted distance along the straight line from the higher charge's minimum (x = 0) to the lower's (x = 1). A charge's relaxation energy is its energy at the other's structure above its own minimum. Its phonon energy is from the cell's curvature along Q about that minimum, and its Huang–Rhys factor counts the phonons in its relaxation. A barrier on the curves is the least classical energy at which the two states meet, with the carrier at its band's edge. Tunnelling or a crossing off the line can make a real activation energy far lower, and a repulsive centre's field adds to it. Marcus's is (released − λ)²/4λ, for the mean relaxation energy λ, where the two are within twofold. A capture is inverted if it releases more than the final charge's relaxation energy. Light's energies are vertical ones, between the level and that band's edge. They're given where they lie in the gap and both charges keep the carrier on the defect, and don't show that it glows. A width is at half height, for a Gaussian. It takes one vibration along the line for all those in the cell, and so is narrower than they would give wherever soft and stiff ones both take part. A cross-section is for direct capture by many phonons alone, into one final structure, and is the coefficient over √(3kT/m), with the density-of-states mass. It leaves out capture through excited or hydrogen-like states, other vibrations, Auger capture and light, so a real one can be far larger. The carrier is taken to be in its band, though many oxides trap holes by themselves. A host's atom between the sites, with an empty site beside it, has sometimes just swung aside by about 1 Å, with its bonds whole. A small v is a vacancy.", "notes_with_values_in_HSE06_unless_they_name_another_method": ["In this host HSE06 traps a hole with no defect, about 0.11 eV from its band's edge. So a defect binds one only by as much as its level is deeper than that.", "Some of these results are doubtful; see the notes after them."], "band_gap_eV": {"HSE06": 5.72, "DD-r²SCAN": 6.58, "HISS": 6.58, "r²SCAN": 4.59}, "level_above_valence_band_eV": {"HSE06": 1.89, "DD-r²SCAN": 2.15, "HISS": 2.4, "r²SCAN": 1.01}, "distance_between_the_minima_u½Å": {"HSE06": 5.45, "DD-r²SCAN": 5.39, "HISS": 5.44, "r²SCAN": 5.34}, "longest_move_of_an_atom_Å": {"HSE06": 0.78, "DD-r²SCAN": 0.8, "HISS": 0.81, "r²SCAN": 0.74}, "part_of_each_relaxation_energy_from_ions_beyond_the_cell_eV": 0.28, "states": [{"charge": 1, "net_spin_μB": 0, "structure_in_HSE06": "One O lies 0.99 Å from a 7-fold site of Hf, with 2 O at 1.40 to 1.42 Å and 1 Hf at 2.69 Å. One Nb lies on a 7-fold site of Hf, with 7 O at 1.95 to 2.26 Å. A 3-fold site of O is empty, 1.68 Å from the O and 4.81 Å from the Nb. Those two atoms are 4.27 Å apart.", "relaxation_energy_eV": {"HSE06": 2.42, "DD-r²SCAN": 2.56, "HISS": 2.95, "r²SCAN": 1.6}, "phonon_energy_meV": {"HSE06": 64, "DD-r²SCAN": 66, "HISS": 74, "r²SCAN": 52}, "Huang_Rhys_factor": {"HSE06": 37.0, "DD-r²SCAN": 38.0, "HISS": 39.0, "r²SCAN": 29.0}}, {"charge": 0, "net_spin_μB": 1, "structure_in_HSE06": "One O lies between the sites, with 1 O at 1.30 Å and 1 Hf at 2.78 Å. One Nb lies on a 7-fold site of Hf, with 7 O at 1.95 to 2.28 Å. A 7-fold site of Hf is empty, 1.34 Å from the O and 3.51 Å from the Nb. A 3-fold site of O is empty, 1.35 Å from the O and 4.82 Å from the Nb. The two empty sites are 2.05 Å apart. Those two atoms are 4.12 Å apart.", "relaxation_energy_eV": {"HSE06": 3.14, "DD-r²SCAN": 3.28, "HISS": 3.12, "r²SCAN": 3.19}, "phonon_energy_meV": {"HSE06": 28, "DD-r²SCAN": 29, "HISS": 30, "r²SCAN": 26}, "Huang_Rhys_factor": {"HSE06": 100.0, "DD-r²SCAN": 110.0, "HISS": 97.0, "r²SCAN": 110.0}}], "electron_capture": {"reaction": "Nb_Hf–v_Hf(+1) + e⁻ → Nb_Hf–v_Hf(0)", "centre": "attractive", "energy_released_eV": {"HSE06": 3.83, "DD-r²SCAN": 4.43, "HISS": 4.18, "r²SCAN": 3.58}, "barrier_rests_on_an_extended_curve_in": "HSE06, DD-r²SCAN, HISS and r²SCAN", "barrier_on_the_curves_eV": {"HSE06": 0.02, "DD-r²SCAN": 0.0, "HISS": 0.05, "r²SCAN": 0.0}, "Marcus's_barrier_eV": {"HSE06": 0.1, "DD-r²SCAN": 0.19, "HISS": 0.11, "r²SCAN": 0.15}, "emitted_light_eV": {"HSE06": 0.7, "DD-r²SCAN": 1.15, "HISS": 1.06, "r²SCAN": 0.39}, "no_cross_section": "No usable electron–phonon coupling was obtained."}, "hole_capture": {"reaction": "Nb_Hf–v_Hf(0) + h⁺ → Nb_Hf–v_Hf(+1)", "centre": "neutral", "energy_released_eV": {"HSE06": 1.89, "DD-r²SCAN": 2.15, "HISS": 2.4, "r²SCAN": 1.01}, "barrier_rests_on_an_extended_curve_in": "r²SCAN", "barrier_on_the_curves_eV": {"DD-r²SCAN": 0.06}, "Marcus's_barrier_eV": {"HSE06": 0.07, "DD-r²SCAN": 0.05, "HISS": 0.03, "r²SCAN": 0.2}, "absorbed_light_that_frees_the_carrier_eV": {"HSE06": 5.02, "DD-r²SCAN": 5.43, "HISS": 5.52, "r²SCAN": 4.2}, "no_cross_section": "No usable electron–phonon coupling was obtained."}, "agreement_between_methods": {"the_level_lies": {"in the gap's lower half": "HSE06, DD-r²SCAN, HISS and r²SCAN"}, "the_lower_barrier_on_the_curves_is": {"the electron's": "HSE06, DD-r²SCAN, HISS and r²SCAN"}, "the_electron's_capture_is": {"inverted": "HSE06, DD-r²SCAN, HISS and r²SCAN"}, "the_hole's_capture_is": {"not inverted": "HSE06, DD-r²SCAN, HISS and r²SCAN"}, "range_of_λ_among_the_hybrids_as_percent_of_its_mean": 9}, "atoms_in_HSE06": {"orbital_that_takes_the_carrier": "By Löwdin's projections at x = 0.43 and one k-point, which can make like atoms differ, it has 44% on O1 (mostly p), 30% on O3 (mostly p) and 13% on O2 (mostly p), and 1% on the half of the atoms that is furthest from the defect.", "bonds_and_near_distances_that_change_most_Å_from_+1_to_0": ["O3–O1 1.422 → 2.553", "Hf3–O3 2.217 → 1.958", "Hf2–O3 2.114 → 1.913", "Hf2–O12 2.163 → 2.302", "O14–Hf3 2.153 → 2.269", "Hf2–O10 2.053 → 2.162"], "columns": "atom | place at x = 0, in Å from the defect's middle | move to x = 1, in Å | moments at x = 0 and 1, in μB | Bader charges likewise", "nearest_atoms": ["Nb1 | -2.05 0.07 -2.16 | -0.01 0.00 -0.01 | 0.00 0.00 | 2.95 2.94", "O1 | 0.60 -0.76 1.08 | 0.43 0.30 -0.57 | 0.00 0.62 | -0.06 -0.23", "O2 | 0.91 -1.85 0.27 | 0.10 0.15 -0.12 | 0.00 0.30 | -0.71 -0.57", "O3 | 0.61 -1.19 2.44 | -0.15 0.14 0.49 | 0.00 0.02 | -0.72 -1.28", "O4 | -3.31 1.41 -1.52 | -0.01 0.00 -0.01 | 0.00 0.00 | -1.28 -1.28", "O5 | -1.55 -1.45 -1.01 | 0.02 0.01 -0.02 | 0.00 0.00 | -1.28 -1.28", "O6 | -1.06 1.12 -0.77 | -0.01 0.01 -0.02 | 0.00 0.00 | -1.27 -1.27", "O7 | -3.73 -1.01 -2.49 | 0.00 0.01 0.00 | 0.00 0.00 | -1.31 -1.31", "O8 | -0.53 1.10 -3.19 | 0.00 0.00 -0.01 | 0.00 0.00 | -1.36 -1.36", "O9 | -2.78 0.70 -4.04 | 0.00 0.00 -0.01 | 0.00 0.00 | -1.32 -1.33", "O10 | 3.44 1.15 1.89 | -0.01 -0.02 -0.02 | 0.00 0.00 | -1.42 -1.44", "Hf1 | 2.72 2.37 0.27 | -0.01 -0.03 0.01 | 0.00 0.00 | 2.74 2.74", "O11 | -0.99 -1.46 -3.46 | 0.01 -0.01 -0.02 | 0.00 0.00 | -1.38 -1.38", "Hf2 | 2.24 -0.02 3.08 | -0.14 -0.08 -0.03 | 0.00 0.00 | 2.75 2.74", "Hf3 | -0.81 -2.60 3.40 | 0.07 0.07 0.02 | 0.00 0.00 | 2.77 2.75", "O12 | 3.33 1.07 4.60 | 0.00 0.01 0.01 | 0.00 0.00 | -1.41 -1.41", "O13 | 0.14 -1.73 5.11 | -0.14 -0.23 0.30 | 0.00 0.00 | -1.37 -1.36", "O14 | -1.79 -4.08 4.61 | -0.02 -0.04 0.01 | 0.00 0.00 | -1.41 -1.41"]}, "curves_in_HSE06": {"columns": "x | Q in u½Å | the cell's energy in eV above its own minimum, of Nb_Hf–v_Hf(+1) | of Nb_Hf–v_Hf(0). Brackets mark a point that the curve leaves out, as one charge's electrons are changing their state there or before it, and a dash one that wasn't obtained.", "points": ["-0.32 | -1.77 | 2.654 | (5.514)", "-0.26 | -1.40 | 1.443 | (4.300)", "-0.18 | -0.99 | 0.624 | (3.478)", "-0.13 | -0.72 | 0.298 | (3.151)", "0.00 | 0.00 | 0.000 | (2.851)", "0.14 | 0.78 | 0.195 | 2.713", "0.29 | 1.56 | 0.571 | 1.654", "0.43 | 2.34 | 0.956 | 0.965", "0.57 | 3.11 | 1.304 | 0.525", "0.71 | 3.89 | 1.613 | 0.233", "0.86 | 4.67 | 1.892 | 0.059", "1.00 | 5.45 | 2.140 | 0.000", "1.22 | 6.66 | 2.531 | 0.140", "1.46 | 7.95 | (3.089) | 0.595", "1.71 | 9.31 | (3.919) | 1.394", "1.97 | 10.76 | (5.094) | 2.590"]}, "host_crystal": {"primitive_cell_Å": ["5.1136 0.0000 -0.0068", "0.0000 5.1816 0.0000", "-0.8647 0.0000 5.2237"], "supercell_matrix": [[-1, 2, -1], [1, 2, 1], [2, -1, -1]], "nearest_image_Å": 12.4, "means_over_directions_in_r²SCAN": {"optical_permittivity": 4.55, "static_permittivity": 17.6, "mean_longitudinal_optical_phonon_meV": 83}, "masses_of_one_band_and_valley_in_HSE06": {"electron": {"density_of_states": 1.6, "harmonic_mean": 1.3}, "hole": {"density_of_states": 3.1, "harmonic_mean": 2.7}}}, "notes_on_the_results": {"notes_with_values_in_HSE06_unless_they_name_another_method": ["At the other charge's structure Nb_Hf–v_Hf(+1) has a lower electronic state than the one whose values are given: by 0.66 eV in HSE06 (net spin 2 μB), 0.85 eV in DD-r²SCAN (net spin 2 μB), 0.81 eV in HISS (net spin 2 μB) and 0.44 eV in r²SCAN (net spin 2 μB).", "Nb_Hf–v_Hf(0) is never the lowest charge (a negative U), by at least 0.08 eV: +1 and -3 are equal at 1.81 eV from the valence band's edge.", "When the lowest Nb_Hf–v_Hf(+1) was given an electron, it relaxed to a state 2.21 eV above the lowest Nb_Hf–v_Hf(0).", "In HSE06, DD-r²SCAN, HISS and r²SCAN the carrier changes its orbital on the defect between the minima. The curves keep to one orbital, so barriers beyond that change are less sure.", "In HSE06, DD-r²SCAN, HISS and r²SCAN an atom moves by over 0.6 Å, so one straight vibration describes the change only roughly.", "In r²SCAN the relaxation energy of Nb_Hf–v_Hf(+1) is from a calculated point that the curves leave out, where the carrier has partly spread. The extended curve passes above it, at 1.81 eV, since the spreading lowers that point and the extension can overshoot, so the hole's barrier is rough."]}, "run_times": ["HSE06 relaxation and search for lower electronic states in our DFT code, 4 runs (143 atoms): 29 to 49 s each on one H100.", "HSE06 in our DFT code: both charges' relaxations, the points of both curves, and the searches for lower electronic states (143 atoms): 387 s on one H100.", "HSE06 relaxation of the perfect supercell, and band edges in the primitive cell, in our DFT code (144 atoms): 19 s on one H200.", "HSE06 electron–phonon couplings with the band edges in our DFT code (143 atoms): 70 s on one H100.", "DD-r²SCAN in our DFT code: both charges' relaxations, the points of both curves, and the searches for lower electronic states (143 atoms): 502 s on one H100.", "DD-r²SCAN relaxation of the perfect supercell, and band edges in the primitive cell, in our DFT code (144 atoms): 17 s on one H200.", "HISS in our DFT code: both charges' relaxations, the points of both curves, and the searches for lower electronic states (143 atoms): 506 s on one H100.", "HISS relaxation of the perfect supercell, and band edges in the primitive cell, in our DFT code (144 atoms): 49 s on one H200.", "r²SCAN in our DFT code: both charges' relaxations, the points of both curves, and the searches for lower electronic states (143 atoms): 1,694 s on 32 vCPUs (Intel Xeon 6975P-C).", "r²SCAN relaxation of the perfect supercell, and band edges in the primitive cell, in our DFT code (144 atoms): 20 s on 32 vCPUs (AMD EPYC)."]}